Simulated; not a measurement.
{"formula": "SrTaO2N", "space_group": "Ima2", "property": "band gap under pressure", "method": {"name": "r²SCAN, from cells of slightly less and more volume with the shape and atoms relaxed, at 0 K", "program": "dft", "known_error": "In our tests of r²SCAN on nine mostly stiff crystals without moments, the gap's dE/d ln V was on average 1.0 eV from the measured one and its dE/dP 7 meV per GPa, though a soft crystal's error per GPa can be many times that."}, "notes": ["The slopes leave out spin–orbit coupling, which can change them.", "The remaining notes are on the crystal's structure and ground state.", "The gap in r²SCAN is typically 20 to 30% too narrow, by our tests.", "With spin–orbit coupling a gap in r²SCAN is usually too narrow, so it needn't be nearer the real one than the gap without."], "caution": "Some of these results are doubtful; see the notes after them.", "structure": {"cell": {"a": 5.714, "b": 5.743, "c": 7.978}, "sites": [["Sr", "4b", 0.25, 0.2473, 0], ["Ta", "4b", 0.25, 0.7335, 0.2466], ["O", "4a", 0, 0, 0.2096], ["O", "4b", 0.25, 0.6975, 0.9895], ["N", "4a", 0, 0, 0.7644]], "relaxed_in": "r²SCAN", "starting_structure": "a calculated one from the Alexandria database"}, "values": {"gap_slope_with_pressure_meV_per_GPa": 9.0, "gap_slope_with_log_volume_eV": -1.72, "least_direct_gap_slope_with_log_volume_eV": -2.15, "hydrostatic_bulk_modulus_GPa": 191}, "ground_state": {"method": "r²SCAN", "program": "dft", "energy_above_hull_meV_per_atom": 0, "band_gap_eV": 1.27, "band_gap_with_spin_orbit_eV": 1.16, "magnetic_order": "none"}, "notes_on_the_results": {"notes": ["With 2% less and more volume (steps of 0.02 in ln V), and the shape and atoms relaxed, the pressure changes by +3.99 and −3.63 GPa, which is a bulk modulus of 191 GPa. Each 1% of volume changes a by 0.34%, b by 0.28% and c by 0.38%.", "The r²SCAN gap changes by +34 meV when squeezed and by −34 meV when stretched, so dE/d ln V is −1.72 eV and dE/dP is 9.0 meV per GPa.", "The least direct gap changes by +43 meV when squeezed and by −43 meV when stretched, so its dE/d ln V is −2.15 eV and its dE/dP is 11.3 meV per GPa.", "Its elastic constants didn't settle whether the structure is mechanically stable, and these results are for it with its symmetry kept."]}, "run_times": {"this_property": ["r²SCAN relaxation in a fixed cell, 8 runs (10 atoms, 300 k-points): from 7 s (5 steps) to 19 s (3 steps) on 16 vCPUs, summing to 96 s.", "r²SCAN single point with band energies, 3 runs (10 atoms, 4×4×4 k-mesh, bands at 58 k-points): 6 to 27 s each on 4 vCPUs, summing to 40 s.", "Together these used 28 vCPU-minutes."]}}